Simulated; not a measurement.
{"formula": "MgSO4", "space_group": "Pnma", "property": "point defect", "of": {"defect": "Tb on Mg's site"}, "method": {"name": "r²SCAN supercell at one k-point, searched from several starting structures in PBEsol, corrected for its size, and set against HSE06's band edges, with the 4f electrons of Tb held in the core, as many as Tb³⁺ has", "program": "VASP 6.6.1, with our DFT code for the band edges and the permittivity, and pydefect 0.10.1 for the correction", "known_error": "This sort of defect wasn't checked systematically, but donors' levels deeper than 0.1 eV were 0.4 eV from measured ones on average, and anion vacancies' 0.6 eV; any level at which the 4f shell of Tb gains or loses an electron is missing, and so is any charge that needs one; formation energies were 0.5 eV off for Schottky and Frenkel pairs, nearly all in halides, and a like calculation of neutral oxygen vacancies was 0.8 eV off."}, "notes": ["Charges from +1 to −1 were calculated, in a supercell of 96 atoms whose images lie 10.9 Å apart. There, at one mean-value k-point, away from Γ, VASP relaxed 13 defect structures with PBEsol, and then, with r²SCAN, the best at each charge that the defect held. A relaxation stops, often at its first step in the second functional, once it is predicted to gain under 4 meV more in the first or 8 meV in the second, and that gain is counted. One that runs out of steps may have up to 50 meV left. The size correction (after Kumagai and Oba) uses a static permittivity of 6.6 to 9.5 by axis.", "The competing phases have Tb only as trivalent, so a real phase with another valence could raise the defect's least cost.", "The 4f electrons of Tb are held in the core, so any band edge, level or trapping that they would bring is left out.", "This Tb has its usual valence at a charge of +1, so at −1 the last electrons may be trapped on the host's atoms beside it. Only the nearest neighbours are listed, so longer bonds may be left out. HSE06 often makes so wide a gap too narrow, by a few tenths of an eV or, in the widest, by over 2 eV, so levels may lie further from one edge or both than is given, and one just inside the true gap may be missed. The edges' error also passes into the formation energies of charged states, and of those with a shallow or localised carrier.", "The remaining notes are on the crystal's structure and ground state.", "The gap in r²SCAN is typically 20 to 30% too narrow, by our tests."], "values": {"host_band_gap_eV": 7.84, "stable_charges": [1, -1], "transition_levels": [{"charges": "+1/-1", "above_valence_band_eV": 5.08, "below_conduction_band_eV": 2.76}], "formation_energy_with_fermi_level_at_valence_band_top_eV": {"+1": -2.39, "0": 3.51, "-1": 7.77}, "formation_energy_with_fermi_level_in_mid_gap_eV": 1.53, "growth_for_these_energies": {"favours_the_defect": "most", "chemical_potentials_from_elements_at_0_K_eV": {"Tb": -7.02, "Mg": -4.22}, "in_equilibrium_with": ["elemental S", "solid Tb₂(SO₄)₃ from the Materials Project", "solid Tb₂O₂(SO₄) (structure by analogy)"]}}, "structure": {"cell": {"a": 8.611, "b": 6.66, "c": 4.756}, "sites": [["Mg", "4a", 0, 0, 0], ["S", "4c", 0.1788, 0.25, 0.476], ["O", "4c", 0.1244, 0.25, 0.7728], ["O", "4c", 0.3529, 0.25, 0.4613], ["O", "8d", 0.1249, 0.0674, 0.3367]], "relaxed_in": "r²SCAN", "starting_structure": "a measured one from the Crystallography Open Database"}, "ground_state": {"method": "r²SCAN", "program": "our DFT code", "energy_above_hull_meV_per_atom": 5, "magnetic_order": "none"}, "notes_on_the_results": {"notes": ["Aligned by the mean electrostatic potential, HSE06's valence-band top lies 0.87 eV below r²SCAN's, and its conduction-band bottom 0.37 eV above r²SCAN's, whose gap is 6.59 eV with the supercell's settings. Unless it is said below, a deep level stays put while those edges move, so its depth changes by that edge's shift.", "The level (+1/−1) takes more than one electron at once (negative U), and there the charge 0 lies 0.82 eV higher.", "At a charge of +1, it has 6 O at 2.20 to 2.46 Å, where Mg had 6 O at 1.98 to 2.26 Å, and lies 0.3 Å off the site. At a charge of −1, it has 3 O at 1.97 to 2.33 Å, where Mg had 6 O at 1.98 to 2.26 Å (of which 3 O are now 2.47 to 2.57 Å away), and lies 0.7 Å off the site, and one O atom has moved 1.3 Å off its site.", "O₂ is taken as no richer than at 1000 K and 1 bar, and all else is at 0 K. With the Fermi level less than 2.39 eV above the valence-band top, or less than 0.07 eV below the conduction-band bottom, its energy is below zero, so it would form until it had pushed the Fermi level back.", "The remaining notes are on the crystal's structure and ground state.", "The crystal lies 5 meV per atom above another structure of this formula, a measured one (COD 2300128) in space group Cmcm."]}, "run_times": {"this_property": ["Our DFT code, r²SCAN single point (24 atoms, 36 k-points): 7 s on 4 vCPUs (Intel Xeon).", "Our DFT code, HSE06 single point with band energies (24 atoms, 24 k-points, bands at 2 k-points): 49 s on 16 vCPUs (Intel Xeon).", "Our DFT code, r²SCAN single point with band energies (24 atoms, 90 k-points, bands at 4 k-points): 18 s on 4 vCPUs (Intel Xeon).", "Our DFT code, r²SCAN DFPT Γ-point phonons, permittivity and Born charges with their ground state (24 atoms, 36 k-points, further k-points of its own for the field's response): 1.9 min on 4 vCPUs (Intel Xeon 6975P-C).", "pydefect, finite-size charge corrections, 11 runs: 2 to 3 s each on 4 vCPUs (AMD EPYC), summing to 28 s.", "Its runs, timed or not, include those on the perfect crystal, and any on an element, but not those behind its hull of competing phases."]}}